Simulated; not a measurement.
{"formula": "La4AuBr5", "space_group": "C2/m", "property": "Mössbauer parameters", "of": {"nucleus": "197Au"}, "method": {"name": "r²SCAN+rVV10", "program": "dft", "known_error": "Those of linear gold(I) were 11 to 38% too small, and those of square-planar gold(III) up to 1.9 mm/s off, most of all where the measured one is near zero."}, "notes": ["Spin–orbit coupling is left out, which can move the gradients at and beside Au. In our tests it moved some heavy elements' by next to nothing, and Bi's in Bi₂Se₃ by over half.", "The line was fitted to shifts from −1.47 to +2.45 mm/s, so one outside that range may be further off."], "values": {"sites": {"Au": {"isomer_shift_mm_per_s": null, "quadrupole_splitting_mm_per_s": -4.18, "Vzz_1e21_V_per_m2": -36.1, "asymmetry": 0.76, "Vzz_axis": "towards a neighbouring La"}}}, "structure": {"cell": {"a": 18.788, "b": 4.182, "c": 8.827, "beta": 105.58}, "sites": [["La", "4i", 0.1677, 0, 0.0732], ["La", "4i", 0.4887, 0, 0.7613], ["Au", "2a", 0, 0, 0], ["Br", "2c", 0, 0, 0.5], ["Br", "4i", 0.3201, 0, 0.6652], ["Br", "4i", 0.3392, 0, 0.1925]], "relaxed_in": "r²SCAN+rVV10", "starting_structure": "a calculated one from the Alexandria database"}, "ground_state": {"method": "r²SCAN+rVV10", "program": "dft", "energy_above_hull_meV_per_atom": 33, "magnetic_order": "none"}, "notes_on_the_results": {"notes": ["The parameters are for atoms at rest. Velocities are for the γ ray of 77.3 keV. The splitting has the sign of eQVzz, for the ground level's tabulated quadrupole moment Q of +547 mb (Stone, IAEA, INDC(NDS)-0833, 2021).", "At Au the isomer shift comes out as +8.84 mm/s.", "By Löwdin's projections in the DFT code, Au's d orbitals hold 9.40 electrons, and dxy + dx²−y² − (dxz + dyz)/2 − dz² is 0.00, with z along the axis of Vzz. These counts move charge from anions to cations, so they compare only between sites with like neighbours, and to about 0.03 electron. A positive imbalance makes Vzz more positive, but uneven p orbitals, which aren't counted, often outweigh it.", "The isomer shift is against a source in Pt, from the density at the nucleus by a straight line that is fitted to the measured shifts of 12 sites. It misses those by nearly a fifth of their range, so the shift isn't given as a value."]}, "run_times": {"this_property": ["r²SCAN+rVV10 single point with electric field gradients (10 atoms, 1,280 k-points): 69 s on 16 vCPUs (Intel Xeon).", "r²SCAN+rVV10 single point with electric field gradients on a coarser k-mesh as a check (10 atoms, 600 k-points): 2.6 min on 4 vCPUs (Intel Xeon).", "r²SCAN+rVV10 single point (10 atoms, 288 k-points): 14 s on 16 vCPUs (AMD EPYC).", "Together these used 33 vCPU-minutes."]}}